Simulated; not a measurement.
{"formula": "TiVS3", "space_group": "P2_1/m", "property": "plasma frequency and Fermi velocity", "method": {"name": "r²SCAN", "program": "The DFT code and BoltzTraP2 26.3.1", "known_error": "In our tests on 28 metals, its plasma frequencies missed the measured ones by 13% in the median and were mostly too high, most of all in the magnets Fe and FeSn, at 1.7 and 2.6 times the measured."}, "notes": ["BoltzTraP2 interpolated the bands from 1202 irreducible k-points. The sums over the Fermi surface are at 300 K, without spin–orbit coupling. The plasma frequency is Drude's, unscreened. All electrons are taken to have one mean free path λ, which isn't calculated. Correlations that make electrons heavier are left out.", "These are the figures of the magnetic order that is given, and can change much with that order.", "The remaining notes are on the crystal's structure and ground state.", "Without a U, r²SCAN can turn an insulating sulfide or selenide with moments into a metal, as r²SCAN did GaV₄S₈ in our tests, though most such metals had no gap in HSE06 either.", "r²SCAN can give a metal moments that are too large, or that the real one lacks, and can choose the wrong order."], "caution": "Some of these results are doubtful; see the notes after them.", "values": {"plasma_frequency_eV": 0.88, "rms_fermi_velocity_1e5_m_per_s": 1.63, "resistivity_times_mean_free_path_1e-16_ohm_m2": 115, "lowest_plasma_frequency_eV": 0.5, "highest_plasma_frequency_eV": 1.23, "resistivity_times_mean_free_path_along_best_axis_1e-16_ohm_m2": 62.1, "resistivity_times_mean_free_path_along_worst_axis_1e-16_ohm_m2": 263}, "structure": {"cell": {"a": 6.054, "b": 3.433, "c": 8.708, "beta": 103.97}, "sites": [["Ti", "2e", 0.2243, 0.25, 0.4926], ["V", "2e", 0.3828, 0.25, 0.8603], ["S", "2e", 0.5317, 0.25, 0.3367], ["S", "2e", 0.752, 0.25, 1.0023], ["S", "2e", 0.9875, 0.25, 0.6771]], "relaxed_in": "r²SCAN", "starting_structure": "a calculated one from the Alexandria database"}, "ground_state": {"method": "r²SCAN", "program": "dft", "energy_above_hull_meV_per_atom": 52, "magnetic_order": "antiferromagnetic"}, "notes_on_the_results": {"notes": ["The plasma frequency is 1.23 eV along b, 0.74 at 3° from [101] and 0.50 at 18° from [10−1], with a root mean square of 0.88. On their own k-mesh, these sums have 0.19 states per eV and atom at the Fermi level.", "The resistivity times λ is 62.1 × 10⁻¹⁶ Ω m² along b, 161 at 5° from [101] and 263 at 16° from [10−1], with a harmonic mean of 115.", "In this method it has few carriers, whose number rests on a slight overlap of the bands, so these figures are only rough."]}, "run_times": {"this_property": ["r²SCAN single point with band energies, 9 runs (20 atoms, 288 k-points, spin-polarised): from 30 s (bands at 65 k-points) to 87 s (bands at 401 k-points) on 16 vCPUs (AMD EPYC), summing to 9.2 min.", "BoltzTraP2, band interpolation and Boltzmann transport, 4 runs (20 atoms, 14 bands): from 4 s (65 irreducible k-points) to 11 s (1,202 irreducible k-points) on 4 vCPUs (AMD EPYC), summing to 23 s.", "Together these used 2.5 vCPU-hours."]}}